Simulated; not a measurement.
{"formula": "Mg8Rh2Pd", "space_group": "C2/m", "property": "orbital make-up of the electronic states", "method": {"name": "r²SCAN, with Löwdin's projections of the states", "program": "our DFT code", "known_error": "In our tests on 61 crystals, our DFT code and VASP agreed within 0.05 eV on a centre and 1 point on a share nine times in ten, but another choice of orbitals often changes a share by 10 to 60% of itself, and typically moves a centre by 0.1 eV, or by 0.3 for an early metal's d and 0.7 for a metal's p."}, "notes": ["Our DFT code projects the states on free atoms' orbitals, made orthogonal by Löwdin's method, and our own script averages over energy, so counts and shares are approximate.", "A shell's centre is the mean energy of the middle 80% of its filled states, over all its element's atoms, and its marks are the means around their 10% and 90% points. Its count includes its share of the bonds, so a formally empty shell has one too.", "Energies are from the Fermi level, and states are counted down to −12 eV. A shell may have gaps between its marks, so its centre is a mean and needn't be a level. Weight in a distant band can pull a mark far out, and the centre too.", "Densities of states are of both spins, and are converged to about 5%, except beside narrow peaks and in dips. Those at the Fermi level are averaged over about 0.1 eV, so beside a steep edge they take in its tail."], "caution": "Some of these results are doubtful; see the notes after them.", "structure": {"cell": {"a": 13.941, "b": 4.493, "c": 6.922, "beta": 116.86}, "sites": [["Mg", "4i", 0.1179, 0, 0.4491], ["Mg", "4i", 0.1755, 0, 0.9174], ["Mg", "4i", 0.3474, 0, 0.7876], ["Mg", "4i", 0.4621, 0, 0.2724], ["Rh", "4i", 0.2883, 0, 0.3495], ["Pd", "2a", 0, 0, 0]], "relaxed_in": "r²SCAN", "starting_structure": "a calculated one from the Alexandria database"}, "values": {"filled_shells": {"Rh 4d": {"electrons_per_atom": 9.0, "centre_eV": -2.11, "lower_mark_eV": -3.3, "upper_mark_eV": -1.1}, "Pd 4d": {"electrons_per_atom": 9.7, "centre_eV": -3.08, "lower_mark_eV": -3.9, "upper_mark_eV": -2.2}}, "states_at_the_fermi_level_per_eV_per_atom": 0.32, "mean_states_per_eV_per_atom_in_ranges_from_the_fermi_level": {"−1.5 to 0 eV": 0.46, "−0.3 to 0 eV": 0.36, "0 to 0.3 eV": 0.32, "0 to 1.5 eV": 0.3}, "shares_at_the_fermi_level_percent": {"Rh 4d": 19, "Pd 4d": 4, "the rest": 78}, "states_at_the_fermi_level_per_eV_per_atom_of_its_element": {"Rh 4d": 0.33, "Pd 4d": 0.13}}, "ground_state": {"method": "r²SCAN", "program": "our DFT code", "energy_above_hull_meV_per_atom": 24, "magnetic_order": "none"}, "notes_on_the_results": {"notes": ["Within 1.5 eV of the Fermi level the density of states, per eV and atom and averaged over about 0.1 eV, is highest (0.73) at the lower end of that range. Within 1.5 eV of the Fermi level it is lowest (0.24) at +1.35 eV.", "The rest of the states lies in shells that aren't named, such as most elements' outer s, or in no orbital, as between the atoms. At the Fermi level it is so large that the named shells are a poor description. Most metals' empty p shells aren't projected on, so their neighbours' counts and shares take in part of that weight."]}, "run_times": {"this_property": ["Our DFT code, r²SCAN single point with density of states (11 atoms, 486 k-points, 2,816-point k-mesh for the density of states): 48 s on 16 vCPUs (AMD EPYC)."]}}